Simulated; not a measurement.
{"film": "amorphous In–Ga–Zn oxide (In:Ga:Zn = 3:1:2)", "defect": "one N in place of an O", "series": "N atoms in place of O in amorphous In–Ga–Zn oxide (In:Ga:Zn = 3:1:2), from site to site", "method": "Plane-wave PAW DFT in our DFT code, at the one k-point (¼, ¼, ¼) and at the film's own fixed lattice. r²SCAN found the structures, with the middle of a smooth cutoff at 330 eV in the searches and then at 540 eV. HSE06, DD-PBE0 and HISS are single points at those structures, at 510 eV. DD-PBE0 has 1/ε∞ = 0.26 of exact exchange, by the film's calculated ε∞, and HISS is a double range-separated hybrid. An even number of electrons was relaxed without spin, and then tested for a lower magnetic state in r²SCAN, but not in the hybrids. \"HSE06, relaxed\" is no single point, but has each structure converged again in HSE06. At each charge DFT relaxed starting structures about the site. Where a first round of those gave a form of the wanted sort, with an even number of electrons, a learned potential proposed more. The lowest form of that sort was taken, which needn't be the lowest in the cell. Where hops were searched, it then settled, step by step, into any lower minimum that it reaches with its charge kept, either over less than 0.2 eV or, if that minimum is no hop away, by a way no higher than its lowest hop. The film wasn't annealed about it. At −1 it's the ion N³⁻ at the chosen O's site, or within 2.5 Å of it. At 0 that N has one hole, and at +1 it's bonded to a neighbouring O, wherever the two then lie. A lone N with two holes, or one that is bonded to several O, wasn't searched. A single hole counts as trapped if two atoms have at least 0.45 of its spin in r²SCAN, by Hirshfeld's moments. r²SCAN tends to spread a hole, and to distort the film too little about it. It may find none where a hybrid would, and the hybrids' single points may bind one too weakly. That, or a missed form, would make the correlation energy U too low. A formation energy has the Fermi level at the same method's conduction edge, counts N from ½N₂ and O from ½O₂ at rest, and has Kumagai and Oba's correction for a charge's images. A level (q/q′) is the Fermi level at which those charges' lowest forms tie. Unless they say otherwise, levels are counted from the same method's conduction edge in the perfect cell, with its atoms at rest, so a positive one is in the band. The valence edge is that cell's highest filled level, and a level under it means that the holes would rather be in the band. Two charges' forms may lie at different places, and what is calculated from both then includes the energy of that move. The edges are from a 2×2×2 mesh through Γ. Electrons that spread over more than a quarter of the atoms are the band's, and give no value. Atoms' charges and spins, lengths and harmonic wavenumbers are r²SCAN's, the last with all but the defect's own atoms held. A free energy adds the ideal gases, those atoms' modes and an O₂'s spin states, less the chosen O's three modes for each O of the film that those atoms include or replace, and no other change in the film's vibrations or edges. To see whether the glass itself had relaxed, each of r²SCAN's forms was undone and relaxed, which can miss a gain. A form one hop away wasn't, and may include one. It's the end of a hop that was recorded, and others may end lower. In, Ga and Zn count as bonded to O, F or N within 2.65, 2.35 and 2.5 Å, and to Cl within 0.35 more. Two anions are bonded within 2.1 Å, or 2.3 with Cl. A metal's count of O leaves out an added O₂. Its bond to O is broken or made if it passes that length by 0.15 Å on both sides. Coordinates are in Å from the middle of the defect's anions, or from the O that has most of a lone hole, as are a form's distances to the chosen site and to other forms. The film's change leaves out any atom that is added or taken out, with its bonds.", "film's_making": "The film is modelled by 7 cubic, periodic and stoichiometric cells of 168 atoms, with no surface and no hydrogen of their own. A learned potential cooled each from a melt, at 10 K/ps from 1,900 to 700 K, at no pressure. 1 more of this film's cells was dropped for beginning to crystallise. r²SCAN relaxed the cells to zero pressure, though a cube keeps a shear stress of about 1 GPa, and aged them: it put a vacancy (neutral, and +2) or a proton at each O, or a hydride beside each metal atom, relaxed, undid that and relaxed again, and kept any form that was over 0.04 eV lower with no O–O or metal–metal bond. A wider search can still find lower ones. A sputtered or ALD film isn't made so, and its structure may differ.", "known_errors": "At 30 sites of ten such defects in three compositions, r²SCAN's search was repeated with up to twice the starts and other random shakes. Of their 55 forms, 51 kept their energy within 0.05 eV. The other four differed by 0.3 to 0.5 eV (20 to 35% of r²SCAN's mean gap), two each way, so a search can miss a lower form. In cells four times as large, relaxed again in r²SCAN at the lower cutoff and with no new search, 55 formation energies moved by 0.13 eV, and 39 levels by 0.12 (root mean squares; both about 9% of that gap). Those of charged added O, of two holes and of two trapped electrons moved by up to 0.5. At the same structures, 16 r²SCAN levels differed in VASP by 0.04 eV, and 47 formation energies by 0.08 (root mean squares; 3 and 6% of that gap). From each method's conduction edge, 27 two-electron levels of added O, and of N, F or Cl in an O's place, lay on average 0.60 eV higher in r²SCAN than in the RPA with G₀W₀'s edge, and 0.42 higher in HSE06 (20 and 14% of G₀W₀'s gap). DD-PBE0's and HISS's differed from the RPA's by 2 and 4% of it (root mean squares).", "lab_check": "No energy or level of this defect in an amorphous film was compared with a measurement, so those and their trends with composition are unchecked. In crystals, the enthalpies of making Zn₃N₂, GaN and InN from their metals' oxides and N₂, with O₂ given off, were compared with measured ones, at 298 K and with r²SCAN's harmonic modes. HSE06's were 8% too low (0.39 eV for each N; a root mean square), which misses our bar of 0.2 eV, DD-PBE0's 8%, r²SCAN's 6% and HISS's 3%. HSE06's changes between metals were off by 22% of the measured changes, within our bar of 50%. In crystalline ZnO, the (0/−1) level's depth under the conduction edge was compared with a measured optical threshold. HSE06's was 45% too shallow (0.95 eV), which misses our bar of 0.3 eV, r²SCAN's 72%, DD-PBE0's 30% and HISS's 27%, though a threshold can overstate a level's depth. There HSE06 puts most of the neutral form's hole on N, as is observed. The level's change between oxides is unchecked. HSE06's gap of amorphous InGaZnO₄ is 21% under measured ones, and DD-PBE0's and HISS's are 8 to 9% over.", "cell": {"atoms": "In36 Ga12 Zn24 O96", "side_Å": 12.86, "film's_density_g/cm³": 6.19}, "site": "cell 6, site 148 (InZn2), an O that was chosen at random, apart from its cell's others", "that_O_in_the_perfect_film": {"its_metals_(and_how_many_O_each_has)": "Zn at 1.93 Å (4 O), Zn at 1.94 Å (4 O), In at 2.05 Å (6 O)", "Bader_charge_e": -1.28, "electron's_potential_energy_over_the_mean_at_O_eV": 0.22, "atoms_within_3.5_Å_of_it_xyz": "O 0.00 0.00 0.00; Zn -1.59 -0.16 -1.08; Zn -0.71 0.12 1.80; In 1.44 -1.46 0.04; O -1.81 1.74 -1.54; O -1.40 1.94 1.96; In 0.07 2.46 -1.92; O 3.11 0.03 0.39; O 0.88 -2.35 1.94; O -3.21 -0.07 0.08; O 2.05 -1.25 -2.22; O 2.09 1.82 -1.75; O -1.93 -1.36 2.32; O 0.46 -3.15 -1.05; O 2.07 2.20 1.51; O -1.88 -1.55 -2.35; O 0.68 0.07 3.32; Ga 2.91 1.84 -0.11; Zn -0.84 -2.98 1.62"}, "cell's_gap_eV": {"r²SCAN": 1.11, "HSE06": 2.2, "DD-PBE0": 2.98, "HISS": 3.09, "HSE06, relaxed": 2.25}, "calculated_static_permittivity_in_the_correction": 13.9, "charges": [{"charge": "+1", "starting_structures": "33, of which 2 shared their charge with a band, or had no bond to hold it", "it_is": "N bonded to an O", "bonds": ["O–N at 1.528 Å"], "its_anions": [{"atom": "O", "its_metals_(and_how_many_O_each_has)": "Zn at 1.94 Å (4 O), In at 2.38 Å (6 O), In at 2.44 Å (7 O)", "Bader_charge_e": -0.91}, {"atom": "N", "its_metals_(and_how_many_O_each_has)": "Zn at 1.99 Å (3 O), In at 2.13 Å (5 O), In at 2.34 Å (5 O)", "Bader_charge_e": -0.87}], "from_the_chosen_site_Å": 0.83, "film's_change": {"furthest_move": "O by 2.58 Å", "move_over_0.5_Å": "4 O", "bonds_broken": "1 In–O, 2 Ga–O and 2 Zn–O", "bonds_made": "2 In–O, 1 Ga–O and 1 Zn–O"}, "atoms_within_3.5_Å_xyz": "O 0.14 0.27 0.70; N -0.14 -0.27 -0.70; Zn -1.31 -0.45 1.77; In 1.05 -2.02 -0.43; Zn -1.99 -0.77 -1.24; In -0.25 1.58 -2.13; O 2.78 -0.57 -0.15; In 1.98 -0.05 2.16; In -0.09 2.57 1.49; O -2.07 1.35 1.71; Ga 2.80 1.24 -0.64; O -0.43 3.06 -0.60; O -2.28 1.14 -1.84; O 2.34 1.77 1.16; O 0.44 -2.71 1.55; O 1.93 1.26 -2.27; O 0.18 -0.55 3.24", "its_own_atoms'_wavenumbers_cm⁻¹": [763, 597, 461, 428, 328, 275], "highest_filled_Kohn–Sham_level,_where_it's_over_the_valence_edge_and_lies_at_the_defect,_from_the_conduction_edge_eV": {"r²SCAN": -0.53, "HSE06": -1.49, "DD-PBE0": -2.27, "HISS": -2.35, "HSE06, relaxed": -1.4}, "formation_energy_eV": {"r²SCAN": 5.27, "HSE06": 5.45, "DD-PBE0": 5.82, "HISS": 6.15, "HSE06, relaxed": 5.46}, "of_which_the_images'_correction_in_r²SCAN_eV": 0.06, "to_add_for_a_free_energy_eV": {"against": "1 bar of N₂ and 0.2 bar of O₂"}}, {"charge": "0", "starting_structures": "7, of which 1 shared their charge with a band, or had no bond to hold it", "its_anions": [{"atom": "N", "its_metals_(and_how_many_O_each_has)": "Zn at 1.92 Å (3 O), Zn at 1.92 Å (3 O), In at 2.07 Å (5 O)", "Bader_charge_e": -1.13, "spin": 0.77}], "atoms_with_at_least_0.1_of_the_hole's_spin": [{"atom": "N", "its_metals_(and_how_many_O_each_has)": "Zn at 1.92 Å (3 O), Zn at 1.92 Å (3 O), In at 2.07 Å (5 O)", "Bader_charge_e": -1.13, "spin": 0.77, "is_the_defect's_own_atom": true}], "from_the_chosen_site_Å": 0.21, "film's_change": {"furthest_move": "O by 0.10 Å"}, "atoms_within_3.5_Å_xyz": "N 0.00 0.00 0.00; Zn -0.62 0.31 1.79; Zn -1.51 0.05 -1.19; In 1.57 -1.34 0.03; O -1.71 1.95 -1.62; O -3.12 0.12 0.00; O 1.01 -2.25 1.94; O -1.31 2.14 1.94; O -1.84 -1.17 2.30; O 3.24 0.20 0.33; O 0.58 -3.02 -1.10; Zn -0.74 -2.79 1.59; O 2.15 -1.09 -2.29; O -1.81 -1.36 -2.45; In 0.16 2.69 -2.01; O 2.14 1.97 -1.76; O 0.77 0.23 3.31; O 2.10 2.32 1.45", "formation_energy_eV": {"r²SCAN": 4.53, "HSE06": 4.61, "DD-PBE0": 4.61, "HISS": 4.64, "HSE06, relaxed": 4.6}}, {"charge": "−1", "starting_structures": "25", "it_is": "a nitride ion", "its_anions": [{"atom": "N", "its_metals_(and_how_many_O_each_has)": "Zn at 1.94 Å (3 O), Zn at 1.96 Å (3 O), In at 2.08 Å (5 O), In at 2.38 Å (5 O)", "Bader_charge_e": -1.51}], "from_the_chosen_site_Å": 0.33, "film's_change": {"furthest_move": "In by 0.43 Å"}, "atoms_within_3.5_Å_xyz": "N 0.00 0.00 0.00; Zn -1.66 -0.47 -0.89; Zn -0.73 -0.09 1.82; In 1.33 -1.60 0.15; In 0.03 1.89 -1.44; O -2.00 1.50 -1.33; O -1.48 1.71 2.13; O 2.16 1.59 -1.66; O 3.11 -0.18 0.56; O 2.02 -1.52 -2.12; Ga 2.92 1.60 0.01; O 0.26 0.39 -3.30; O -3.33 -0.37 0.21; O 2.13 2.04 1.68; O 0.83 -2.60 2.08; O -2.00 -1.82 -2.22", "its_own_atoms'_wavenumbers_cm⁻¹": [622, 510, 434], "highest_filled_Kohn–Sham_level,_where_it's_over_the_valence_edge_and_lies_at_the_defect,_from_the_conduction_edge_eV": {"r²SCAN": -0.65, "HSE06": -1.54, "DD-PBE0": -2.31, "HISS": -2.31, "HSE06, relaxed": -1.65}, "formation_energy_eV": {"r²SCAN": 4.41, "HSE06": 4.31, "DD-PBE0": 4.0, "HISS": 4.26, "HSE06, relaxed": 4.25}, "of_which_the_images'_correction_in_r²SCAN_eV": 0.11, "to_add_for_a_free_energy_eV": {"against": "1 bar of N₂ and 0.2 bar of O₂", "100 °C": -0.06}}], "between_the_charges'_forms_in_r²SCAN_Å": {"+1 and 0": 1.0, "+1 and −1": 0.7, "0 and −1": 0.5}, "levels_from_the_conduction_edge_eV": {"(+1/−1)": {"r²SCAN": -0.43, "HSE06": -0.57, "DD-PBE0": -0.91, "HISS": -0.94, "HSE06, relaxed": -0.6}, "(+1/0)": {"r²SCAN": -0.74, "HSE06": -0.84, "DD-PBE0": -1.21, "HISS": -1.51, "HSE06, relaxed": -0.86}, "(0/−1)": {"r²SCAN": -0.13, "HSE06": -0.3, "DD-PBE0": -0.61, "HISS": -0.38, "HSE06, relaxed": -0.35}}, "those_levels_over_the_valence_edge_eV": {"(+1/−1)": {"r²SCAN": 0.68, "HSE06": 1.63, "DD-PBE0": 2.07, "HISS": 2.15, "HSE06, relaxed": 1.65}, "(+1/0)": {"r²SCAN": 0.37, "HSE06": 1.36, "DD-PBE0": 1.77, "HISS": 1.58, "HSE06, relaxed": 1.4}, "(0/−1)": {"r²SCAN": 0.98, "HSE06": 1.9, "DD-PBE0": 2.37, "HISS": 2.72, "HSE06, relaxed": 1.9}}, "correlation_energy_U,_the_second_electron's_level_less_the_first's_eV": {"r²SCAN": 0.61, "HSE06": 0.54, "DD-PBE0": 0.6, "HISS": 1.14, "HSE06, relaxed": 0.51}, "stablest_of_these_charges_at_the_conduction_edge,_before_any_hop": {"r²SCAN": "−1", "HSE06": "−1", "DD-PBE0": "−1", "HISS": "−1", "HSE06, relaxed": "−1"}, "those_methods_agree_on_it": true, "formation_energy_of_this_site's_bare_vacancy,_before_any_settling_elsewhere,_by_charge_eV": {"+2": {"r²SCAN": 3.45, "HSE06": 3.51, "DD-PBE0": 4.21, "HISS": 4.58, "HSE06, relaxed": 3.56}, "0": {"r²SCAN": 3.48, "HSE06": 3.3, "DD-PBE0": 3.33, "HISS": 3.75, "HSE06, relaxed": 3.29}}, "energy_of_filling_it_from_½N₂,_with_electrons_at_the_conduction_edge_eV": {"from charge 0 to −1": {"r²SCAN": 0.93, "HSE06": 1.01, "DD-PBE0": 0.67, "HISS": 0.52, "HSE06, relaxed": 0.96}, "from charge +2 to −1": {"r²SCAN": 0.96, "HSE06": 0.8, "DD-PBE0": -0.22, "HISS": -0.32, "HSE06, relaxed": 0.69}}, "note_on_the_runs": "A run of rough relaxations has up to four, with the time of all and the steps of the longest.", "run_times": ["rough r²SCAN relaxations of a search, in our DFT code, 32 runs (168 atoms): 63 to 2,196 s each on 4 vCPUs (AMD EPYC, Intel Xeon).", "relaxations with a learned potential, and not DFT, 2 runs (168 atoms): 3 to 8 s each on one shared H100.", "r²SCAN relaxation and single point, in our DFT code, 4 runs (168 atoms): 168 to 908 s each on 8 vCPUs (AMD EPYC, Intel Xeon).", "single points in HSE06, DD-PBE0, HISS, with the search for lower states, in our DFT code, 3 runs (168 atoms): 46 to 102 s each on one H100.", "HSE06 relaxation and single point, in our DFT code, 3 runs (168 atoms): 29 to 44 s each on one H100.", "r²SCAN force constants by finite differences, in our DFT code, 3 runs (168 atoms): 245 to 524 s each on 8 vCPUs (AMD EPYC, Intel Xeon).", "the molecule N₂ in each method, with its modes, in our DFT code (2 atoms): 130 s on 8 vCPUs (AMD EPYC).", "the molecule O₂ in each method, in our DFT code (2 atoms): 46 s on one H200.", "rough r²SCAN relaxations of a search, in our DFT code (168 atoms): 51 s on 8 vCPUs (AMD EPYC).", "single points in HSE06, DD-PBE0, HISS, with the search for lower states, in our DFT code (168 atoms): 40 s on one H200.", "HSE06 relaxation and single point, in our DFT code (168 atoms): 32 s on one H200.", "single points in r²SCAN, HSE06, DD-PBE0, HISS, with the search for lower states, in our DFT code (168 atoms): 137 s on one H200.", "single points in HSE06, with the search for lower states, in our DFT code (168 atoms): 41 s on one H200."]}